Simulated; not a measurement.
{"material": "amorphous Al₅₂Mg₂₄Zr₂₄ oxide", "family": "silicate glasses and oxynitrides", "design": {"base": "Al", "second": "Mg", "second_percent": 24, "third": "Zr", "third_percent": 24, "fourth": null, "fourth_percent": 0, "nitrogen": 0}, "nominal_atomic_percent": {"Al": 20.8, "Mg": 9.6, "O": 60.0, "Zr": 9.6}, "method": "One cell of this glass, which learned potentials quenched from the melt and DFT then relaxed. One cell's values scatter about the glass's. Springs kept the hot anions from pairing. So fast a quench leaves more disorder than a real glass has, and the composition may really crystallise or unmix. VASP then calculated the cells in r²SCAN+rVV10 at one k-point, without spin. A cell counts as relaxed if no force is over 0.15 eV/Å. A learned potential proposes how the ions follow a strain or a field, and directions in which it slides are pinned. That can leave one cell's modulus a fifth too high. The moduli are Voigt's averages, an upper bound. Neighbours are counted within 1.32 times the cation's usual distance to its three nearest anions, and their means are over the cations. The mean bond length averages each kind of bond's median. The formation energy is from the elements' crystals and molecules, whose runs had their own cutoff and k-meshes, with no correction. The electrons' responses are plain r²SCAN's. The spectrum is of independent electrons on a finer mesh, with the empty bands raised by HSE06's shift. Tauc's line is fitted where α is 30,000 to 200,000 per cm, and no gap is given where it ends well below the cells' lowest transitions. The index is at 633 nm, from ε∞ in a finite field, with that spectrum's dispersion.", "check_against_measurements": {"summary": "Against measurements on dense films and bulk glasses of oxides and oxynitrides, this method's mean error, and its root-mean-square error in a change, were: density 1% low and 5% (45 cases); Young's modulus 18% low and 21% (29 cases); index 1% high and 3% (34 cases); dielectric constant κ 3% low and 37% (76 cases); Tauc gap 13% low and 23% (31 cases, and 1 with no value). Over amorphous materials of all sorts, they were 1% high and 2% for 50 bond lengths, and 1% high and 13% for 53 coordination numbers. No formation energy or thermal conductivity was compared.", "properties": {"density": {"bar": "met", "least_change_taken_as_resolved": "12%"}, "Young's modulus": {"bar": "missed, with an error in a change of 21% (23% among films), against a bar of 11% and 64% for predicting no change", "least_change_taken_as_resolved": "26%"}, "refractive index": {"bar": "missed, with an error in a change of 4.1% among films, against a bar of 3.5% and 19% for predicting no change", "least_change_taken_as_resolved": "7%"}, "dielectric constant κ": {"bar": "missed, with an error in a change of 37% (45% among films), against a bar of 15% and 90% for predicting no change", "least_change_taken_as_resolved": "57%"}, "Tauc gap": {"bar": "missed, with an error in a change of 23%, against a bar of 9% and 39% for predicting no change", "least_change_taken_as_resolved": "26%"}, "mean bond length": {"bar": "missed, with an error in a change of 2.7% among films, against a bar of 2% and 22% for predicting no change", "least_change_taken_as_resolved": "4%"}, "mean coordination number": {"bar": "missed, with an error in a change of 13% (15% among films), against a bar of 10% and 69% for predicting no change", "least_change_taken_as_resolved": "17%"}}}, "atoms_in_the_cell": {"Al": 20, "Mg": 9, "O": 59, "Zr": 10}, "density_g_per_cm3": 3.961, "youngs_modulus_gpa": 157.109, "mean_coordination": 5.231, "mean_bond_length_angstrom": 1.973, "formation_energy_ev_per_atom": -3.299, "static_dielectric_constant": 14.457, "refractive_index": 1.854, "tauc_gap_ev": 5.408, "bulk_modulus_gpa": 119.277, "shear_modulus_gpa": 61.348, "electronic_dielectric_constant": 3.36, "hse06_gap_between_levels_at_gamma_ev": 5.433, "failures": [], "structure_from_the_learned_potential": {"cubic_cell_side_angstrom": 10.314, "positions_angstrom": {"Al": [[0.504, 6.476, 6.144], [2.55, 4.229, 6.648], [8.569, 1.095, 8.988], [5.426, 1.234, 5.947], [1.536, 3.933, 9.614], [10.222, 0.565, 3.066], [9.721, 9.34, 5.47], [7.762, 7.894, 4.395], [4.042, 0.471, 2.961], [9.972, 6.735, 3.039], [2.176, 6.113, 3.395], [3.793, 9.792, 10.154], [8.304, 5.022, 5.178], [3.481, 3.187, 4.083], [8.711, 9.031, 0.726], [5.405, 4.137, 6.893], [6.18, 4.608, 9.844], [6.984, 9.41, 7.14], [6.005, 7.682, 9.572], [0.614, 2.034, 7.622]], "Mg": [[7.47, 6.513, 1.67], [7.297, 0.465, 3.387], [8.899, 7.46, 7.974], [6.855, 3.133, 3.853], [3.936, 2.275, 8.732], [0.508, 3.764, 3.797], [3.781, 3.631, 1.505], [5.643, 8.522, 2.386], [8.544, 1.755, 5.799]], "O": [[5.257, 6.069, 9.723], [3.856, 4.356, 8.024], [1.33, 6.996, 2.156], [3.465, 6.8, 4.335], [4.88, 0.76, 9.707], [0.018, 0.987, 8.954], [8.872, 3.495, 4.542], [4.532, 6.924, 7.063], [9.781, 8.656, 9.489], [9.099, 0.445, 4.354], [4.384, 9.308, 3.844], [4.03, 4.28, 5.531], [10.176, 10.093, 1.501], [2.321, 1.404, 7.501], [9.753, 8.129, 4.184], [1.495, 0.276, 3.752], [5.603, 6.484, 2.366], [0.115, 8.12, 6.78], [0.257, 0.406, 6.423], [2.63, 4.473, 3.006], [5.42, 9.87, 6.496], [4.055, 1.458, 4.776], [7.828, 0.566, 7.509], [8.072, 8.784, 5.922], [1.303, 3.667, 7.894], [10.185, 3.602, 10.03], [2.507, 2.678, 0.041], [7.875, 0.191, 0.054], [9.909, 4.954, 2.285], [9.661, 6.027, 9.135], [7.9, 2.603, 9.702], [3.167, 1.994, 2.516], [0.719, 5.86, 4.463], [7.053, 8.065, 8.238], [6.578, 4.589, 5.448], [3.254, 9.984, 1.524], [8.196, 6.202, 3.814], [9.175, 5.699, 6.575], [2.109, 5.483, 10.113], [5.093, 3.731, 3.217], [6.775, 4.536, 8.144], [5.248, 3.291, 0.19], [2.183, 10.288, 9.71], [9.312, 2.772, 7.289], [6.079, 7.378, 4.923], [6.941, 8.146, 0.636], [6.771, 1.548, 4.929], [2.59, 9.251, 6.421], [5.662, 0.515, 2.179], [1.974, 5.912, 6.894], [1.845, 7.786, 9.037], [4.371, 8.32, 9.527], [1.876, 3.007, 5.22], [7.427, 8.911, 3.035], [7.594, 2.264, 2.207], [7.638, 4.899, 0.514], [0.235, 2.219, 2.339], [5.27, 2.39, 7.2], [9.266, 7.419, 1.457]], "Zr": [[1.039, 9.521, 8.222], [9.022, 3.489, 1.352], [2.23, 0.738, 5.551], [8.806, 4.288, 8.503], [6.356, 1.523, 0.566], [3.435, 6.47, 8.603], [5.19, 5.701, 4.101], [0.6, 6.962, 0.14], [1.734, 1.045, 1.121], [4.262, 8.303, 5.615]]}}, "structure_relaxed_by_dft": {"cubic_cell_side_angstrom": 10.31, "positions_angstrom": {"Al": [[0.502, 6.47, 6.142], [2.548, 4.229, 6.647], [8.563, 1.103, 8.979], [5.43, 1.232, 5.948], [1.532, 3.924, 9.615], [10.208, 0.574, 3.058], [9.724, 9.333, 5.459], [7.758, 7.889, 4.401], [4.053, 0.473, 2.967], [9.968, 6.734, 3.03], [2.177, 6.115, 3.396], [3.789, 9.787, 10.144], [8.299, 5.017, 5.176], [3.484, 3.182, 4.088], [8.71, 9.033, 0.708], [5.4, 4.145, 6.9], [6.175, 4.613, 9.852], [6.988, 9.409, 7.141], [6.002, 7.684, 9.568], [0.615, 2.033, 7.604]], "Mg": [[7.458, 6.52, 1.672], [7.297, 0.461, 3.38], [8.901, 7.46, 7.973], [6.856, 3.131, 3.844], [3.93, 2.272, 8.723], [0.52, 3.771, 3.791], [3.774, 3.628, 1.505], [5.622, 8.521, 2.396], [8.544, 1.755, 5.791]], "O": [[5.252, 6.074, 9.732], [3.854, 4.348, 8.028], [1.334, 6.989, 2.152], [3.463, 6.789, 4.346], [4.87, 0.765, 9.703], [0.011, 0.985, 8.933], [8.871, 3.494, 4.53], [4.53, 6.881, 7.047], [9.772, 8.651, 9.477], [9.091, 0.443, 4.349], [4.367, 9.305, 3.859], [4.027, 4.277, 5.533], [10.151, 10.099, 1.492], [2.312, 1.372, 7.502], [9.746, 8.122, 4.175], [1.484, 0.265, 3.741], [5.591, 6.485, 2.372], [0.123, 8.116, 6.771], [0.259, 0.407, 6.4], [2.611, 4.465, 3.016], [5.423, 9.862, 6.496], [4.06, 1.46, 4.775], [7.826, 0.575, 7.497], [8.078, 8.782, 5.924], [1.323, 3.649, 7.897], [10.176, 3.597, 10.019], [2.507, 2.676, 0.053], [7.866, 0.192, 0.04], [9.903, 4.966, 2.281], [9.666, 6.02, 9.123], [7.894, 2.608, 9.693], [3.167, 1.993, 2.531], [0.718, 5.86, 4.459], [7.054, 8.062, 8.236], [6.577, 4.584, 5.453], [3.276, 9.979, 1.527], [8.19, 6.199, 3.814], [9.175, 5.695, 6.569], [2.1, 5.479, 10.103], [5.09, 3.732, 3.216], [6.764, 4.541, 8.15], [5.248, 3.288, 0.194], [2.175, 10.284, 9.722], [9.314, 2.783, 7.272], [6.082, 7.373, 4.932], [6.937, 8.149, 0.635], [6.77, 1.545, 4.921], [2.593, 9.242, 6.42], [5.666, 0.515, 2.181], [1.964, 5.906, 6.898], [1.852, 7.79, 9.035], [4.373, 8.328, 9.487], [1.873, 3.001, 5.231], [7.403, 8.9, 3.043], [7.598, 2.259, 2.202], [7.634, 4.902, 0.521], [0.243, 2.223, 2.338], [5.266, 2.391, 7.196], [9.259, 7.422, 1.451]], "Zr": [[1.05, 9.523, 8.215], [9.025, 3.489, 1.355], [2.233, 0.726, 5.539], [8.799, 4.292, 8.496], [6.349, 1.525, 0.56], [3.431, 6.467, 8.609], [5.188, 5.696, 4.11], [0.599, 6.964, 0.14], [1.74, 1.042, 1.138], [4.265, 8.287, 5.629]]}}, "run_times": ["melt and quench on the learned potential PET-MAD-S 1.6 (with VASP's single points, to correct its pressure), 6 runs (98 to 105 atoms): 5,794 to 7,471 s each on 4 vCPUs (AMD EPYC).", "r²SCAN+rVV10 relaxation in VASP, 6 runs (98 to 105 atoms): 188 to 360 s each on 16 vCPUs (AMD EPYC, Intel Xeon).", "r²SCAN response to a field in VASP, 4 runs (98 to 105 atoms): 567 to 1,304 s each on 16 vCPUs (AMD EPYC, Intel Xeon).", "r²SCAN+rVV10 force constants in VASP, 4 runs (98 to 105 atoms): 478 to 838 s each on 16 vCPUs (AMD EPYC, Intel Xeon).", "r²SCAN+rVV10 elastic constants in VASP, 6 runs (98 to 105 atoms): 582 to 1,129 s each on 16 vCPUs (AMD EPYC, Intel Xeon).", "HSE06 levels in VASP, 4 runs (98 to 105 atoms): 107 to 226 s each on 16 vCPUs (AMD EPYC, Intel Xeon).", "r²SCAN optical spectrum in VASP, 4 runs (98 to 105 atoms): 330 to 720 s each on 16 vCPUs (AMD EPYC, Intel Xeon)."]}